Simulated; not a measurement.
{"formula": "TiP2", "space_group": "P4/nmm", "property": "orbital make-up of the electronic states", "method": {"name": "r²SCAN, with Löwdin's projections of the states", "program": "our DFT code", "known_error": "In our tests on 61 crystals, our DFT code and VASP agreed within 0.05 eV on a centre and 1 point on a share nine times in ten, but another choice of orbitals often changes a share by 10 to 60% of itself, and typically moves a centre by 0.1 eV, or by 0.3 for an early metal's d and 0.7 for a metal's p."}, "notes": ["Our DFT code projects the states on free atoms' orbitals, made orthogonal by Löwdin's method, and our own script averages over energy, so counts and shares are approximate.", "A shell's centre is the mean energy of the middle 80% of its filled states, over all its element's atoms, and its marks are the means around their 10% and 90% points. Its count includes its share of the bonds, so a formally empty shell has one too.", "Energies are from the Fermi level, and states are counted down to −17 eV. A shell may have gaps between its marks, so its centre is a mean and needn't be a level. Weight in a distant band can pull a mark far out, and the centre too.", "Densities of states are of both spins, and are converged to about 5%, except beside narrow peaks and in dips. Those at the Fermi level are averaged over about 0.1 eV, so beside a steep edge they take in its tail.", "The rest of the states lies in shells that aren't named, such as most elements' outer s, or in no orbital, as between the atoms. Most metals' empty p shells aren't projected on, so their neighbours' counts and shares take in part of that weight."], "caution": "The crystal's structure or ground state is in some doubt; see the notes after the results.", "values": {"filled_shells": {"Ti 3d": {"electrons_per_atom": 3.0, "centre_eV": -2.71, "lower_mark_eV": -7.7, "upper_mark_eV": -0.7}, "P 3p": {"electrons_per_atom": 3.5, "centre_eV": -4.38, "lower_mark_eV": -9.7, "upper_mark_eV": -1.5}}, "states_at_the_fermi_level_per_eV_per_atom": 0.4, "mean_states_per_eV_per_atom_in_ranges_from_the_fermi_level": {"−1.5 to 0 eV": 0.34, "−0.3 to 0 eV": 0.33, "0 to 0.3 eV": 0.31, "0 to 1.5 eV": 0.46}, "shares_at_the_fermi_level_percent": {"Ti 3d": 48, "P 3p": 39, "the rest": 13}, "states_at_the_fermi_level_per_eV_per_atom_of_its_element": {"Ti 3d": 0.57, "P 3p": 0.23}}, "structure": {"origin_choice": 2, "cell": {"a": 3.379, "c": 7.501}, "sites": [["Ti", "2c", 0.25, 0.25, 0.2614], ["P", "2a", 0.75, 0.25, 0], ["P", "2c", 0.25, 0.25, 0.6033]], "relaxed_in": "r²SCAN", "starting_structure": "a calculated one from the Alexandria database"}, "ground_state": {"method": "r²SCAN", "program": "our DFT code", "energy_above_hull_meV_per_atom": 46, "magnetic_order": "none"}, "notes_on_the_results": {"notes": ["Within 1.5 eV of the Fermi level the density of states, per eV and atom and averaged over about 0.1 eV, is highest (0.93) at the upper end of that range. Within 1.5 eV of the Fermi level it is lowest (0.23) at +0.55 eV.", "The remaining notes are on the crystal's structure and ground state.", "The crystal lies 46 meV per atom above another structure of this formula, one from the Materials Project in space group Pnma."]}, "run_times": {"this_property": ["Our DFT code, r²SCAN single point with density of states (6 atoms, 605 k-points, 3,249-point k-mesh for the density of states): 14 s on 4 vCPUs (Intel Xeon)."]}}